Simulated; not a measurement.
{"material": "amorphous SiO₂/largely crystalline HfO₂ with an oxide layer of 50% In and 50% Sr", "family": "dipole layers between amorphous silica and largely crystalline hafnia", "design": {"dopant": "Sr", "codopant": "In", "share": 50}, "added_cations_1e14_per_cm2": {"In": 3.63, "Sr": 3.63}, "method": "Learned potentials made this structure. NEP89 quenched the two films, and PET-MAD relaxed them, and then, with every mass set to 25 u, melted the middle of the stack at 5000 K, held it at 3200 K for 4.5 ps, cooled it to 1400 K in 9 ps and then to 100 K, and relaxed it. r²SCAN at 500 eV (PAW, Γ point, dipole correction) then relaxed it for up to 12 steps, towards 0.12 eV/Å. Atoms tagged 0 stayed where the potentials put them, and those tagged 2 moved as one body. The undoped stacks' and crystalline oxides' values were calculated beforehand in the DFT code, with the same PAW files. A threshold shift is the vacuum step of a blank, which is the same stack with a layer of HfO₂, less this stack's.", "check_against_measurements": "This method missed its check: for six elements, differences between mean shifts were 0.32 V off, where 0.25 was allowed and predicting no change gives 0.44. That supports a large change's direction, and not its size. The other quantities are unchecked. No measured shift was compared for In. Measured with Sr alone, in other stacks: the most negative of five caps of unknown dose (Kirsch et al., Applied Physics Letters, 2008), whose shifts were 0.25 to 0.6 V in size (Sivasubramani et al., VLSI Symposium 2007).", "limits": "There is no silicon channel, gate metal or fixed charge, and the layer was put at the interface by hand. The potentials have no explicit long-range electrostatics. PET-MAD's energies favour large dipoles more than r²SCAN's do, so it probably exaggerates differences between layers. The slab's free faces can set its gap. The melt's height is fixed by an assumed volume for each oxide, which the added thickness mostly repeats.", "note": "This is one small glass. Its step scatters from glass to glass by 0.6 to 1.2 V, depending on the layer, so only the mean of many is a prediction. A state's shares are as the DFT code divides it among the atoms, and another division would give other shares.", "zero_of_the_shifts": "The blank only adds HfO₂ to HfO₂, which should shift nothing, yet its vacuum step lies 0.26 ± 0.05 V from that of the stack with no layer, for an unknown cause. So the zero of these shifts is unsure by about that much, and those from the blank were mostly more negative than the measured ones.", "threshold_shift_of_all_cells_V": {"mean": -0.814, "standard_error": 0.07, "cells": 127, "mean_from_the_stack_with_no_layer": -0.549}, "r2SCAN": {"vacuum_step_hafnia_less_silica_eV": 0.096, "slab_gap_eV": 3.093, "highest_filled_state_shares": {"O": 0.96, "Si": 0.0, "Hf": 0.04, "Sr": 0.0, "In": 0.0}, "lowest_empty_state_shares": {"O": 0.58, "Si": 0.06, "Hf": 0.05, "Sr": 0.06, "In": 0.25}, "threshold_shift_V": -0.643, "largest_force_left_eV_per_angstrom": 0.075, "dopants": {"In": {"effective_coordination_number": 4.21, "oxygen_bond_angstrom": 2.088, "share_of_its_oxygens_on_Si": 0.64, "share_of_its_oxygens_on_Hf": 0.21}, "Sr": {"effective_coordination_number": 5.0, "oxygen_bond_angstrom": 2.545, "share_of_its_oxygens_on_Si": 0.48, "share_of_its_oxygens_on_Hf": 0.43}}, "Si_O_Si_bridges": 42, "oxygens_on_one_Si": 12, "O_O_bonds": 0}, "structure_from_the_learned_potentials": {"cell_angstrom": [10.5, 10.5, 29.0], "elements": "O O Si Si O O O O O Si O O O Si Si Si O O Si O Si O O Si O Si O Si O O O O O O O Si Si O Si O Si Si Si O O O Si Si O Si O O O O Si O O Si O O O O O O Si O O O O O Si O Hf O O O O Hf Hf Hf O O O O O Hf O Hf O Hf O O O O Hf Hf O O Hf O O O Hf Hf Hf O O O O Hf O O Hf O O Hf Hf O O O O O O O O Hf O Hf O O O O Hf O O O Hf Hf O Hf O O Hf O Sr O O In O O O O O Sr Sr In Sr In O In O O", "tags": "010111000101001111101011001110110110000000100001010000011011101101010011221212221111212121112222121211121222112221121122122111121112122122211212111111111111111111", "positions_angstrom": [[4.548, 9.423, 6.294], [9.96, 3.545, 9.267], [1.286, 8.733, 8.904], [0.366, 2.326, 9.871], [3.738, 0.675, 10.543], [4.412, 3.303, 10.728], [8.358, 1.677, 8.465], [8.595, 7.397, 7.758], [8.01, 4.345, 7.57], [4.839, 7.074, 10.055], [7.079, 8.586, 5.805], [9.822, 1.579, 10.925], [4.397, 6.359, 8.681], [4.321, 5.8, 7.185], [4.414, 9.781, 11.08], [10.386, 1.907, 14.939], [8.668, 8.044, 10.401], [7.71, 6.111, 12.363], [7.884, 6.633, 10.83], [0.946, 1.65, 8.447], [9.381, 7.19, 9.152], [2.76, 8.645, 8.216], [5.97, 1.422, 9.698], [8.851, 2.025, 12.164], [8.089, 6.135, 5.579], [7.242, 4.876, 6.225], [4.8, 8.722, 9.926], [4.431, 1.968, 9.787], [6.406, 6.698, 10.253], [6.336, 0.711, 5.323], [3.325, 9.159, 12.103], [5.958, 6.11, 17.691], [6.229, 2.314, 7.362], [5.982, 4.094, 12.784], [1.341, 2.365, 14.266], [0.662, 1.818, 6.836], [0.393, 9.435, 6.229], [3.767, 2.085, 8.297], [6.037, 2.273, 5.764], [2.039, 2.406, 6.26], [8.977, 3.139, 8.034], [6.831, 1.205, 8.363], [1.676, 9.071, 11.911], [0.237, 0.528, 5.93], [6.647, 10.227, 7.742], [4.456, 2.57, 5.624], [3.451, 2.866, 6.879], [6.74, 0.137, 13.068], [1.895, 8.942, 5.787], [4.506, 3.479, 12.403], [9.952, 2.892, 6.751], [6.951, 3.549, 5.253], [3.434, 4.455, 7.161], [9.718, 8.455, 5.636], [8.378, 7.651, 6.171], [4.03, 6.595, 11.324], [1.564, 2.804, 10.851], [3.227, 8.516, 6.642], [7.439, 1.249, 12.121], [3.392, 4.506, 13.04], [1.172, 10.292, 12.823], [3.613, 6.975, 6.314], [7.827, 4.784, 14.599], [8.534, 3.636, 12.166], [6.135, 9.835, 6.244], [8.915, 5.778, 9.88], [0.512, 7.299, 9.08], [7.68, 9.408, 13.54], [0.296, 9.447, 7.842], [5.799, 5.492, 6.619], [7.528, 4.574, 13.042], [1.388, 9.424, 10.332], [1.423, 0.053, 22.217], [5.258, 8.807, 21.738], [8.799, 5.601, 17.582], [0.054, 0.057, 23.69], [1.198, 6.997, 20.093], [9.26, 1.802, 23.318], [1.422, 7.053, 22.216], [9.26, 8.801, 23.32], [6.019, 3.665, 19.733], [5.941, 0.759, 14.335], [3.427, 1.714, 19.013], [9.22, 6.986, 19.829], [5.303, 7.056, 23.696], [4.795, 7.808, 17.2], [8.115, 0.052, 23.746], [5.174, 5.592, 19.588], [2.535, 1.803, 21.934], [10.151, 5.18, 19.6], [4.058, 2.042, 12.967], [9.022, 3.61, 19.677], [0.055, 7.056, 23.691], [8.114, 3.553, 23.745], [4.007, 8.802, 23.321], [6.671, 7.053, 22.222], [3.103, 3.452, 16.542], [0.007, 5.309, 21.733], [10.391, 8.737, 19.629], [7.783, 1.803, 21.934], [6.421, 8.798, 17.939], [1.032, 1.658, 18.041], [10.094, 1.87, 19.597], [1.422, 3.553, 22.217], [2.254, 3.382, 18.283], [8.114, 7.052, 23.747], [5.303, 0.055, 23.695], [7.784, 5.304, 21.933], [3.896, 9.884, 17.255], [5.332, 1.798, 19.55], [7.785, 8.802, 21.934], [5.303, 3.555, 23.696], [4.007, 5.302, 23.322], [5.335, 8.571, 15.392], [1.078, 3.498, 20.068], [4.008, 1.802, 23.323], [7.794, 10.437, 18.464], [6.65, 6.867, 20.09], [0.008, 8.807, 21.734], [5.257, 5.308, 21.739], [7.627, 10.42, 16.343], [0.054, 3.554, 23.689], [2.862, 3.554, 23.745], [1.353, 8.693, 18.084], [9.852, 3.161, 15.82], [2.257, 0.072, 18.304], [8.743, 1.623, 18.138], [6.672, 0.052, 22.223], [6.521, 0.279, 20.059], [0.973, 5.108, 17.984], [3.357, 4.897, 19.048], [2.863, 0.053, 23.745], [2.259, 6.692, 18.399], [0.007, 1.808, 21.732], [2.536, 8.803, 21.93], [1.384, 10.397, 20.071], [9.259, 5.303, 23.319], [6.671, 3.553, 22.222], [5.256, 1.808, 21.738], [5.682, 10.485, 16.125], [3.043, 6.984, 16.552], [2.862, 7.053, 23.744], [7.748, 7.159, 18.404], [2.535, 5.303, 21.932], [5.676, 7.566, 13.251], [9.456, 1.666, 13.601], [9.672, 7.588, 15.39], [9.002, 9.479, 15.17], [8.989, 8.779, 18.094], [9.3, 10.474, 19.938], [5.986, 1.381, 17.679], [1.185, 7.658, 12.412], [4.025, 7.346, 19.087], [1.447, 7.942, 14.901], [1.834, 5.56, 11.502], [2.121, 1.557, 12.494], [7.65, 3.441, 17.189], [2.346, 4.121, 14.842], [0.959, 5.554, 14.536], [9.648, 5.446, 15.571], [5.707, 9.866, 12.046], [10.488, 0.398, 15.564]]}, "structure_after_r2SCAN": {"cell_angstrom": [10.5, 10.5, 29.0], "elements": "O O Si Si O O O O O Si O O O Si Si Si O O Si O Si O O Si O Si O Si O O O O O O O Si Si O Si O Si Si Si O O O Si Si O Si O O O O Si O O Si O O O O O O Si O O O O O Si O Hf O O O O Hf Hf Hf O O O O O Hf O Hf O Hf O O O O Hf Hf O O Hf O O O Hf Hf Hf O O O O Hf O O Hf O O Hf Hf O O O O O O O O Hf O Hf O O O O Hf O O O Hf Hf O Hf O O Hf O Sr O O In O O O O O Sr Sr In Sr In O In O O", "tags": "010111000101001111101011001110110110000000100001010000011011101101010011221212221111212121112222121211121222112221121122122111121112122122211212111111111111111111", "positions_angstrom": [[4.548, 9.423, 6.294], [9.957, 3.538, 9.266], [1.286, 8.733, 8.904], [0.386, 2.329, 9.864], [3.743, 0.67, 10.537], [4.437, 3.307, 10.697], [8.358, 1.677, 8.465], [8.595, 7.397, 7.758], [8.01, 4.345, 7.57], [4.758, 7.079, 10.061], [7.079, 8.586, 5.805], [9.884, 1.484, 10.857], [4.397, 6.359, 8.681], [4.321, 5.8, 7.185], [4.401, 9.752, 11.065], [10.514, 1.699, 14.834], [8.676, 8.026, 10.397], [7.846, 6.008, 12.325], [7.877, 6.631, 10.826], [0.946, 1.65, 8.447], [9.383, 7.178, 9.149], [2.76, 8.645, 8.216], [5.972, 1.416, 9.693], [8.912, 1.886, 12.104], [8.089, 6.135, 5.579], [7.242, 4.876, 6.225], [4.7, 8.708, 9.874], [4.438, 1.964, 9.78], [6.327, 6.766, 10.45], [6.336, 0.711, 5.323], [3.322, 9.185, 12.125], [6.156, 5.655, 17.498], [6.229, 2.314, 7.362], [6.082, 4.078, 12.683], [1.437, 2.266, 14.181], [0.662, 1.818, 6.836], [0.393, 9.435, 6.229], [3.767, 2.085, 8.297], [6.037, 2.273, 5.764], [2.039, 2.406, 6.26], [8.977, 3.139, 8.034], [6.831, 1.205, 8.363], [1.67, 9.077, 11.935], [0.237, 0.528, 5.93], [6.647, 10.227, 7.742], [4.456, 2.57, 5.624], [3.451, 2.866, 6.879], [6.839, -0.077, 12.938], [1.895, 8.942, 5.787], [4.596, 3.46, 12.368], [9.952, 2.892, 6.751], [6.951, 3.549, 5.253], [3.434, 4.455, 7.161], [9.718, 8.455, 5.636], [8.378, 7.651, 6.171], [3.883, 6.593, 11.278], [1.578, 2.833, 10.833], [3.227, 8.516, 6.642], [7.513, 1.09, 12.034], [3.547, 4.502, 13.062], [1.144, 10.36, 12.718], [3.613, 6.975, 6.314], [7.972, 4.577, 14.51], [8.602, 3.498, 12.058], [6.135, 9.835, 6.244], [8.831, 5.767, 9.807], [0.512, 7.299, 9.08], [7.8, 9.183, 13.308], [0.296, 9.447, 7.842], [5.799, 5.492, 6.619], [7.649, 4.46, 12.957], [1.41, 9.383, 10.337], [1.589, -0.402, 22.016], [5.424, 8.352, 21.537], [9.008, 5.221, 17.45], [0.22, -0.398, 23.489], [1.365, 6.545, 19.876], [9.426, 1.348, 23.117], [1.588, 6.598, 22.015], [9.426, 8.346, 23.119], [6.189, 3.208, 19.52], [6.04, 0.484, 14.231], [3.596, 1.259, 18.826], [9.381, 6.567, 19.677], [5.469, 6.601, 23.495], [4.995, 7.35, 17.007], [8.281, -0.402, 23.545], [5.354, 5.129, 19.399], [2.701, 1.348, 21.733], [10.316, 4.767, 19.4], [4.18, 2.011, 12.92], [9.18, 3.201, 19.482], [0.221, 6.601, 23.49], [8.28, 3.099, 23.544], [4.173, 8.347, 23.12], [6.837, 6.598, 22.021], [3.309, 3.031, 16.39], [0.173, 4.854, 21.532], [10.566, 8.296, 19.431], [7.949, 1.348, 21.733], [6.581, 8.366, 17.745], [1.198, 1.218, 17.862], [10.243, 1.453, 19.4], [1.588, 3.098, 22.016], [2.433, 2.929, 18.125], [8.28, 6.597, 23.546], [5.469, -0.4, 23.494], [7.95, 4.849, 21.732], [4.04, 9.426, 17.063], [5.497, 1.346, 19.382], [7.951, 8.348, 21.733], [5.469, 3.1, 23.495], [4.173, 4.848, 23.121], [5.455, 8.189, 15.208], [1.229, 3.063, 19.86], [4.174, 1.347, 23.122], [7.972, 10.01, 18.273], [6.81, 6.413, 19.901], [0.174, 8.353, 21.533], [5.423, 4.853, 21.538], [7.77, 9.984, 16.15], [0.22, 3.1, 23.488], [3.028, 3.099, 23.544], [1.52, 8.232, 17.834], [9.986, 2.923, 15.764], [2.425, -0.363, 18.121], [8.894, 1.207, 17.944], [6.838, -0.403, 22.022], [6.698, -0.168, 19.857], [1.165, 4.668, 17.768], [3.524, 4.445, 18.899], [3.029, -0.402, 23.544], [2.456, 6.229, 18.222], [0.173, 1.353, 21.531], [2.702, 8.349, 21.729], [1.582, 9.906, 19.87], [9.425, 4.848, 23.118], [6.837, 3.099, 22.021], [5.422, 1.354, 21.537], [5.824, 10.09, 15.972], [3.249, 6.451, 16.343], [3.028, 6.598, 23.543], [7.916, 6.746, 18.247], [2.701, 4.849, 21.731], [5.591, 7.25, 13.087], [9.498, 1.547, 13.545], [9.804, 7.314, 15.237], [9.165, 9.209, 14.89], [9.155, 8.348, 17.927], [9.487, 10.05, 19.733], [6.144, 0.945, 17.514], [1.198, 7.685, 12.506], [4.218, 6.895, 18.876], [1.608, 7.748, 15.01], [1.733, 5.488, 11.747], [2.24, 1.533, 12.409], [7.788, 3.071, 17.072], [2.511, 3.992, 14.864], [1.089, 5.341, 14.369], [9.802, 5.172, 15.454], [5.753, 9.727, 11.929], [10.617, 0.157, 15.377]]}, "run_times": ["melt and quench of 2 cells with the learned potential PET-MAD, 64 runs (162 atoms): 3,182 to 5,678 s each on 4 vCPUs (AMD EPYC, Intel Xeon).", "r²SCAN relaxation, 128 runs (162 atoms): 132 to 921 s each on 16 vCPUs (AMD EPYC, Intel Xeon).", "HSE06 single point, 4 runs (162 atoms): 503 to 770 s each on 16 vCPUs (AMD EPYC)."]}